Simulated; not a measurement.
{"formula": "Ca2RhCu3Ga4", "space_group": "P-4m2", "property": "orbital make-up of the electronic states", "method": {"name": "r²SCAN, with Löwdin's projections of the states", "program": "our DFT code", "known_error": "In our tests on 61 crystals, our DFT code and VASP agreed within 0.05 eV on a centre and 1 point on a share nine times in ten, but another choice of orbitals often changes a share by 10 to 60% of itself, and typically moves a centre by 0.1 eV, or by 0.3 for an early metal's d and 0.7 for a metal's p."}, "notes": ["Our DFT code projects the states on free atoms' orbitals, made orthogonal by Löwdin's method, and our own script averages over energy, so counts and shares are approximate.", "A shell's centre is the mean energy of the middle 80% of its filled states, over all its element's atoms, and its marks are the means around their 10% and 90% points. Its count includes its share of the bonds, so a formally empty shell has one too.", "Energies are from the Fermi level, and states are counted down to −12 eV, or −17 for Ga 4s and Ga 4p. A shell may have gaps between its marks, so its centre is a mean and needn't be a level. Weight in a distant band can pull a mark far out, and the centre too.", "Densities of states are of both spins, and are converged to about 5%, except beside narrow peaks and in dips. Those at the Fermi level are averaged over about 0.1 eV, so beside a steep edge they take in its tail.", "The rest of the states lies in shells that aren't named, such as most elements' outer s, or in no orbital, as between the atoms. Most metals' empty p shells aren't projected on, so their neighbours' counts and shares take in part of that weight.", "The empty d shell of Ca is projected on for the shares, and not for the counts.", "The d shell of Ca is wide enough to take in part of the neighbours' states, so its weight at the Fermi level can be too high."], "structure": {"cell": {"a": 4.035, "c": 10.659}, "sites": [["Ca", "2g", 0, 0.5, 0.2564], ["Rh", "1a", 0, 0, 0], ["Cu", "1b", 0.5, 0.5, 0], ["Cu", "2g", 0, 0.5, 0.6366], ["Ga", "1c", 0.5, 0.5, 0.5], ["Ga", "1d", 0, 0, 0.5], ["Ga", "2g", 0, 0.5, 0.8667]], "relaxed_in": "r²SCAN", "starting_structure": "a calculated one from the Alexandria database"}, "values": {"filled_shells": {"Rh 4d": {"electrons_per_atom": 8.5, "centre_eV": -2.55, "lower_mark_eV": -4.4, "upper_mark_eV": -1.2}, "Cu 3d": {"electrons_per_atom": 9.7, "centre_eV": -3.4, "lower_mark_eV": -4.1, "upper_mark_eV": -2.6}, "Ga 4s": {"electrons_per_atom": 1.3, "centre_eV": -6.46, "lower_mark_eV": -8.9, "upper_mark_eV": -1.7}, "Ga 4p": {"electrons_per_atom": 2.6, "centre_eV": -2.78, "lower_mark_eV": -6.4, "upper_mark_eV": -0.4}}, "states_at_the_fermi_level_per_eV_per_atom": 0.39, "mean_states_per_eV_per_atom_in_ranges_from_the_fermi_level": {"−1.5 to 0 eV": 0.43, "−0.3 to 0 eV": 0.39, "0 to 0.3 eV": 0.38, "0 to 1.5 eV": 0.4}, "shares_at_the_fermi_level_percent": {"Ga 4p": 47, "Ca 3d": 19, "Rh 4d": 13, "Cu 3d": 8, "Ga 4s": 4, "the rest": 9}, "states_at_the_fermi_level_per_eV_per_atom_of_its_element": {"Ca 3d": 0.37, "Rh 4d": 0.51, "Cu 3d": 0.11, "Ga 4s": 0.035, "Ga 4p": 0.46}}, "ground_state": {"method": "r²SCAN", "program": "our DFT code", "energy_above_hull_meV_per_atom": 21, "magnetic_order": "none"}, "notes_on_the_results": {"notes": ["Within 1.5 eV of the Fermi level the density of states, per eV and atom and averaged over about 0.1 eV, is highest (0.54) at the lower end of that range. Within 1.5 eV of the Fermi level it is lowest (0.34) at the upper end of that range."]}, "run_times": {"this_property": ["Our DFT code, r²SCAN single point with density of states, 2 runs (10 atoms, 324 k-points, 1,792-point k-mesh for the density of states): 32 to 33 s each on 16 vCPUs (AMD EPYC).", "Of these, the runs added for the analysis of the shells (methods run: r²SCAN) used 8.8 vCPU-minutes.", "Of these, the runs added for the analysis of the Fermi level (methods run: r²SCAN) used 8.5 vCPU-minutes.", "A calculation may also rest on runs that weren't added for it."]}}